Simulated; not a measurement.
{"formula": "Ba4BiSbN", "space_group": "I4mm", "property": "magnetic ground state among collinear orders", "method": {"name": "r²SCAN+rVV10", "program": "dft", "known_error": "On metals with no moment on V to Ni or in an f shell in our tests, it told rightly whether a magnet has a net moment or is an antiferromagnet in 4 of 7, gave moments to 7 of 18 that have no magnetic order, and made weak magnets' moments several times too large. Its competing phases and elements may have used any of our builds. Put on one zero, their energies agreed within 0.13 meV per atom in nine of ten, but about one magnetic run in fifty ended in another state."}, "notes": ["The moments are spins alone, and a site's is that within a sphere whose radius is about 0.4 of its atom's shortest bond.", "The values with spin–orbit coupling rest on a further run, with no atom moved and the spins started along c. All the others leave it out.", "r²SCAN+rVV10 can give a metal moments that are too large, or that the real one lacks, and can choose the wrong order."], "caution": "Some of these results are doubtful; see the notes after them.", "structure": {"cell": {"a": 5.286, "c": 18.444}, "sites": [["Ba", "2a", 0, 0, 0], ["Ba", "2a", 0, 0, 0.3375], ["Ba", "4b", 0, 0.5, 0.1659], ["Bi", "2a", 0, 0, 0.8063], ["Sb", "2a", 0, 0, 0.5296], ["N", "2a", 0, 0, 0.165]], "relaxed_in": "r²SCAN+rVV10", "starting_structure": "a calculated one from the Open Quantum Materials Database"}, "values": {"magnetic_order": "ferromagnetic", "kind_of_order_is_decided_in_this_method": false, "net_moment_μB_per_formula_unit": 0.72, "magnetisation_T": 0.033, "site_moments_μB": {"N": 0.66}, "spin_polarisation_at_fermi_level_percent": -23, "with_spin_orbit": {"sizes_of_spin_moments_μB": {"N": 0.64}, "net_spin_moment_μB_per_formula_unit": 0.68}, "without_it_on_the_same_k_points": {"sizes_of_spin_moments_μB": {"N": 0.7}, "net_spin_moment_μB_per_formula_unit": 0.79}, "list_of_orders": [{"order": "spins opposed in none of the N–N pairs at 5.29 Å and half at 9.96 Å", "energy_meV_per_magnetic_atom": 0.0}, {"order": "spins opposed in none of the N–N pairs at 5.29 Å and all at 9.96 Å", "energy_meV_per_magnetic_atom": 0.0}, {"order": "parallel spins", "energy_meV_per_magnetic_atom": 0}, {"order": "spins opposed in 1/4 of the N–N pairs at 5.29 Å and 3/4 at 9.96 Å", "energy_meV_per_magnetic_atom": 46}]}, "ground_state": {"method": "r²SCAN+rVV10", "program": "dft", "energy_above_hull_meV_per_atom": 89}, "notes_on_the_results": {"notes": ["By their coarse meshes of k-points, the list's energies can be several meV off.", "The polarisation is averaged over about 0.1 eV, and is negative since it favours the minority spin.", "The magnetic order is undecided, since the lowest states are too close to rank with confidence. One of them has opposed spins and no net moment, and the values are for another.", "This is the lowest state found from seven collinear starts. The list's distances and energies, per N, are from rougher runs with fewer k-points, on the structure relaxed from parallel spins. With the two compared states relaxed and with the full k-points, the best other state lies within 0.1 meV per N of it. The list leaves out further states, from +66 up.", "It isn't a half-metal: the majority spin has a gap of 0.97 eV, but the Fermi level lies 0.23 eV below it."]}}